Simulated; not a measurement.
{"material": "amorphous SiO₂/largely crystalline HfO₂ with an oxide layer of 75% Po and 25% La", "family": "dipole layers between amorphous silica and largely crystalline hafnia", "design": {"dopant": "La", "codopant": "Po", "share": 75}, "added_cations_1e14_per_cm2": {"La": 1.81, "Po": 5.44}, "method": "Learned potentials made this structure. NEP89 quenched the two films, and PET-MAD relaxed them, and then, with every mass set to 25 u, melted the middle of the stack at 5000 K, held it at 3200 K for 4.5 ps, cooled it to 1400 K in 9 ps and then to 100 K, and relaxed it. r²SCAN at 500 eV (PAW, Γ point, dipole correction) then relaxed it for up to 12 steps, towards 0.12 eV/Å. Atoms tagged 0 stayed where the potentials put them, and those tagged 2 moved as one body. The undoped stacks' and crystalline oxides' values were calculated beforehand in the DFT code, with the same PAW files. A threshold shift is the vacuum step of a blank, which is the same stack with a layer of HfO₂, less this stack's.", "check_against_measurements": "This method missed its check: for six elements, differences between mean shifts were 0.32 V off, where 0.25 was allowed and predicting no change gives 0.44. That supports a large change's direction, and not its size. The other quantities are unchecked. No measured shift was compared for Po.", "limits": "There is no silicon channel, gate metal or fixed charge, and the layer was put at the interface by hand. The potentials have no explicit long-range electrostatics. PET-MAD's energies favour large dipoles more than r²SCAN's do, so it probably exaggerates differences between layers. The slab's free faces can set its gap. The melt's height is fixed by an assumed volume for each oxide, which the added thickness mostly repeats.", "note": "This is one small glass. Its step scatters from glass to glass by 0.6 to 1.2 V, depending on the layer, so only the mean of many is a prediction. A state's shares are as the DFT code divides it among the atoms, and another division would give other shares.", "zero_of_the_shifts": "The blank only adds HfO₂ to HfO₂, which should shift nothing, yet its vacuum step lies 0.26 ± 0.05 V from that of the stack with no layer, for an unknown cause. So the zero of these shifts is unsure by about that much, and those from the blank were mostly more negative than the measured ones.", "threshold_shift_of_all_cells_V": {"mean": -0.697, "standard_error": 0.066, "cells": 127, "mean_from_the_stack_with_no_layer": -0.438}, "r2SCAN": {"vacuum_step_hafnia_less_silica_eV": -1.798, "slab_gap_eV": 2.686, "highest_filled_state_shares": {"Si": 0.03, "O": 0.95, "Hf": 0.0, "La": 0.01, "Po": 0.01}, "lowest_empty_state_shares": {"Si": 0.03, "O": 0.45, "Hf": 0.0, "La": 0.01, "Po": 0.51}, "threshold_shift_V": 0.402, "largest_force_left_eV_per_angstrom": 0.352, "dopants": {"La": {"effective_coordination_number": 4.39, "oxygen_bond_angstrom": 2.382, "share_of_its_oxygens_on_Si": 0.67, "share_of_its_oxygens_on_Hf": 0.22}, "Po": {"effective_coordination_number": 3.44, "oxygen_bond_angstrom": 2.068, "share_of_its_oxygens_on_Si": 0.41, "share_of_its_oxygens_on_Hf": 0.5}}, "Si_O_Si_bridges": 43, "oxygens_on_one_Si": 12, "O_O_bonds": 0}, "structure_from_the_learned_potentials": {"cell_angstrom": [10.5, 10.5, 29.0], "elements": "Si O O Si O O O O O O O O O O Si O O O O Si O Si O Si O O O Si O O Si O Si Si O O O O O Si O O Si Si Si Si Si O O O O O O Si Si O O O Si Si Si Si O O O O O O Si Si O O O O Hf O O Hf Hf O O Hf O O O O O Hf Hf O O Hf Hf O O Hf O O O O O Hf O O O Hf Hf Hf O O Hf O O O Hf O O O O O O O O Hf O Hf Hf Hf Hf O O O O O O O O Hf Hf Hf Hf O O O O O O O La O O Po O O Po O O O Po O O La Po Po Po O O", "tags": "10011111001101001000000010101101100110010001010000011001001111001111100122122122222111111222112121112121222112121222112211221121211122121222111111111111111111111111111", "positions_angstrom": [[5.845, 5.508, 9.629], [6.033, 1.217, 6.057], [3.886, 8.082, 8.373], [4.194, 4.753, 12.15], [0.868, 2.393, 11.155], [0.34, 6.382, 11.568], [10.088, 0.562, 9.646], [6.699, 4.151, 9.932], [4.447, 2.524, 7.784], [1.002, 2.716, 5.02], [3.436, 3.299, 11.922], [7.635, 2.114, 11.16], [8.086, 0.843, 7.743], [1.725, 7.448, 9.61], [3.244, 1.565, 8.313], [6.092, 9.52, 7.589], [0.367, 4.415, 13.213], [9.304, 9.105, 7.792], [6.905, 5.936, 5.786], [1.547, 9.244, 5.624], [5.449, 5.414, 8.036], [9.769, 4.477, 8.253], [0.288, 3.91, 7.152], [2.596, 6.413, 5.747], [5.537, 4.463, 12.988], [10.462, 9.365, 5.345], [7.931, 9.676, 10.044], [6.982, 0.121, 6.759], [4.578, 5.39, 10.705], [6.635, 6.83, 9.998], [2.14, 1.703, 5.635], [3.126, 5.674, 13.003], [6.412, 3.787, 14.206], [4.805, 9.402, 8.56], [7.857, 9.764, 5.691], [9.027, 3.312, 9.085], [9.272, 8.231, 18.726], [8.753, 5.523, 7.562], [1.642, 5.239, 5.149], [2.238, 3.138, 10.812], [5.622, 3.816, 5.884], [9.032, 7.354, 5.728], [8.516, 5.862, 5.998], [8.032, 1.444, 12.827], [4.952, 2.414, 6.233], [0.208, 0.86, 11.147], [9.152, 8.893, 6.156], [4.192, 6.049, 5.727], [2.104, 0.169, 5.083], [2.278, 7.878, 5.042], [9.487, 4.816, 5.138], [2.957, 2.067, 9.793], [1.255, 10.252, 11.604], [5.515, 5.344, 6.4], [2.284, 7.912, 8.124], [5.153, 9.648, 10.164], [2.138, 6.531, 7.302], [2.01, 1.713, 7.271], [8.839, 10.29, 8.88], [1.098, 6.034, 10.167], [9.824, 5.344, 12.348], [8.081, 3.483, 10.404], [3.814, 0.082, 8.151], [1.738, 9.137, 7.227], [10.473, 5.557, 9.183], [9.553, 1.051, 12.316], [2.014, 4.677, 10.321], [6.671, 9.113, 18.062], [8.21, 6.347, 14.813], [0.465, 4.179, 5.562], [3.65, 2.209, 5.285], [5.363, 2.812, 15.031], [7.346, 10.176, 23.914], [2.098, 3.165, 23.931], [10.155, 10.202, 18.566], [2.099, 10.169, 23.919], [4.542, 6.662, 23.98], [2.29, 8.54, 19.767], [5.971, 3.165, 22.439], [9.786, 3.169, 23.977], [7.346, 3.172, 23.907], [0.726, 10.17, 22.447], [9.788, 6.672, 23.971], [0.856, 3.133, 20.308], [9.851, 10.101, 16.425], [2.943, 7.057, 16.452], [4.583, 9.772, 16.502], [7.43, 4.828, 19.77], [2.035, 4.838, 19.8], [2.098, 6.672, 23.929], [4.542, 3.16, 23.975], [0.728, 3.171, 22.456], [3.606, 2.385, 15.943], [2.248, 3.38, 14.88], [10.111, 4.92, 22.162], [4.971, 10.24, 18.507], [2.135, 8.417, 21.967], [8.756, 10.214, 20.144], [6.176, 10.154, 20.32], [9.995, 2.754, 16.351], [7.383, 8.419, 21.962], [2.702, 9.288, 16.167], [10.109, 8.421, 22.156], [3.782, 5.588, 19.179], [2.138, 4.922, 21.974], [8.641, 8.42, 23.544], [3.39, 1.412, 23.552], [7.601, 1.41, 19.829], [6.748, 6.718, 20.197], [7.384, 4.927, 21.958], [4.901, 3.176, 18.691], [4.541, 10.162, 23.978], [1.022, 4.579, 18.119], [9.788, 10.17, 23.97], [8.638, 1.42, 23.541], [7.381, 1.42, 21.956], [4.072, 8.189, 18.756], [1.302, 6.74, 20.208], [10.11, 1.423, 22.157], [4.855, 1.413, 22.156], [8.896, 1.3, 18.265], [4.969, 8.359, 12.658], [4.86, 4.916, 22.164], [3.39, 8.412, 23.553], [6.182, 3.19, 20.367], [7.541, 8.582, 19.802], [8.638, 4.92, 23.544], [10.118, 3.064, 18.426], [5.972, 10.166, 22.445], [0.907, 1.413, 18.375], [1.511, 9.075, 17.934], [8.764, 6.213, 13.175], [2.134, 1.424, 21.968], [4.858, 8.414, 22.162], [3.697, 1.534, 17.956], [7.348, 6.671, 23.923], [6.128, 1.489, 18.407], [0.729, 6.67, 22.452], [5.977, 6.666, 22.45], [3.393, 4.913, 23.558], [2.293, 1.449, 19.796], [0.956, 10.108, 20.287], [8.68, 3.161, 19.926], [6.215, 4.656, 18.253], [3.873, 0.411, 12.418], [2.414, 8.8, 14.266], [3.935, 4.01, 17.059], [7.573, 2.872, 13.531], [7.339, 9.43, 15.803], [9.845, 5.845, 15.359], [8.969, 4.406, 11.383], [3.063, 8.972, 12.33], [7.413, 7.765, 14.329], [7.152, 5.044, 14.966], [10.356, 1.179, 15.182], [8.999, 5.098, 18.427], [8.37, 0.705, 14.424], [2.27, 0.732, 15.772], [1.695, 5.261, 14.506], [3.379, 3.155, 20.008], [3.475, 10.293, 19.928], [7.057, 8.202, 11.704], [9.943, 6.574, 17.386], [5.374, 0.997, 11.193], [4.554, 6.454, 17.55], [8.154, 7.077, 16.474], [6.752, 0.321, 12.585]]}, "structure_after_r2SCAN": {"cell_angstrom": [10.5, 10.5, 29.0], "elements": "Si O O Si O O O O O O O O O O Si O O O O Si O Si O Si O O O Si O O Si O Si Si O O O O O Si O O Si Si Si Si Si O O O O O O Si Si O O O Si Si Si Si O O O O O O Si Si O O O O Hf O O Hf Hf O O Hf O O O O O Hf Hf O O Hf Hf O O Hf O O O O O Hf O O O Hf Hf Hf O O Hf O O O Hf O O O O O O O O Hf O Hf Hf Hf Hf O O O O O O O O Hf Hf Hf Hf O O O O O O O La O O Po O O Po O O O Po O O La Po Po Po O O", "tags": "10011111001101001000000010101101100110010001010000011001001111001111100122122122222111111222112121112121222112121222112211221121211122121222111111111111111111111111111", "positions_angstrom": [[5.869, 5.577, 9.601], [6.033, 1.217, 6.057], [3.886, 8.082, 8.373], [4.231, 4.893, 12.095], [0.954, 2.453, 11.11], [0.458, 6.35, 11.57], [10.157, 0.609, 9.542], [6.691, 4.22, 9.997], [4.447, 2.524, 7.784], [1.002, 2.716, 5.02], [3.581, 3.392, 11.814], [7.67, 2.14, 11.063], [8.086, 0.843, 7.743], [1.72, 7.457, 9.598], [3.244, 1.565, 8.313], [6.092, 9.52, 7.589], [0.338, 4.428, 13.245], [9.304, 9.105, 7.792], [6.905, 5.936, 5.786], [1.547, 9.244, 5.624], [5.449, 5.414, 8.036], [9.769, 4.477, 8.253], [0.288, 3.91, 7.152], [2.596, 6.413, 5.747], [5.597, 4.696, 12.921], [10.462, 9.365, 5.345], [7.959, 9.8, 10.046], [6.982, 0.121, 6.759], [4.591, 5.572, 10.662], [6.703, 6.89, 9.881], [2.14, 1.703, 5.635], [3.095, 5.733, 12.951], [6.598, 4.012, 14.03], [4.805, 9.402, 8.56], [7.857, 9.764, 5.691], [8.968, 3.3, 8.996], [9.508, 8.787, 18.351], [8.753, 5.523, 7.562], [1.642, 5.239, 5.149], [2.338, 3.174, 10.764], [5.622, 3.816, 5.884], [9.032, 7.354, 5.728], [8.516, 5.862, 5.998], [8.14, 1.634, 12.726], [4.952, 2.414, 6.233], [0.284, 0.918, 11.035], [9.152, 8.893, 6.156], [4.192, 6.049, 5.727], [2.104, 0.169, 5.083], [2.278, 7.878, 5.042], [9.487, 4.816, 5.138], [3.024, 2.033, 9.808], [1.333, 10.313, 11.483], [5.515, 5.344, 6.4], [2.284, 7.912, 8.124], [5.171, 9.679, 10.156], [2.138, 6.531, 7.302], [2.01, 1.713, 7.271], [8.876, 10.334, 8.846], [1.141, 6.02, 10.136], [9.865, 5.35, 12.286], [8.099, 3.532, 10.348], [3.814, 0.082, 8.151], [1.738, 9.137, 7.227], [10.473, 5.536, 9.202], [9.62, 1.122, 12.178], [2.099, 4.689, 10.219], [6.828, 9.595, 17.647], [8.299, 6.619, 14.572], [0.465, 4.179, 5.562], [3.65, 2.209, 5.285], [5.688, 2.876, 14.789], [7.626, 10.779, 23.474], [2.378, 3.768, 23.492], [10.394, 10.783, 18.16], [2.378, 10.772, 23.479], [4.821, 7.264, 23.54], [2.546, 9.123, 19.41], [6.25, 3.768, 22.0], [10.065, 3.771, 23.538], [7.625, 3.775, 23.468], [1.005, 10.773, 22.008], [10.067, 7.275, 23.531], [1.124, 3.769, 19.844], [10.134, 10.529, 16.113], [3.633, 7.594, 16.133], [4.74, 10.484, 16.101], [7.679, 5.379, 19.339], [2.331, 5.421, 19.312], [2.378, 7.275, 23.49], [4.821, 3.762, 23.535], [1.007, 3.774, 22.017], [3.893, 2.396, 15.607], [2.524, 3.248, 14.379], [10.39, 5.522, 21.722], [5.195, 10.841, 18.192], [2.414, 9.02, 21.528], [8.986, 10.825, 19.686], [6.451, 10.762, 19.886], [10.558, 3.275, 15.913], [7.662, 9.022, 21.523], [2.937, 9.577, 15.859], [10.389, 9.024, 21.716], [4.153, 6.0, 18.593], [2.417, 5.525, 21.535], [8.92, 9.023, 23.105], [3.67, 2.015, 23.113], [7.838, 2.029, 19.365], [6.93, 7.299, 19.703], [7.664, 5.53, 21.519], [5.095, 3.802, 18.167], [4.821, 10.765, 23.538], [1.318, 5.178, 17.622], [10.067, 10.773, 23.531], [8.917, 2.023, 23.102], [7.661, 2.023, 21.516], [4.388, 8.78, 18.514], [1.619, 7.303, 19.771], [10.389, 2.026, 21.718], [5.134, 2.016, 21.716], [9.151, 1.917, 17.804], [5.008, 8.445, 12.641], [5.139, 5.519, 21.725], [3.67, 9.014, 23.114], [6.43, 3.79, 19.908], [7.794, 9.17, 19.375], [8.917, 5.522, 23.105], [10.415, 3.638, 18.004], [6.252, 10.768, 22.005], [1.152, 1.958, 18.008], [1.76, 9.487, 17.571], [8.708, 6.261, 12.924], [2.414, 2.027, 21.528], [5.138, 9.016, 21.722], [3.874, 1.928, 17.695], [7.627, 7.274, 23.484], [6.342, 2.078, 17.965], [1.008, 7.273, 22.013], [6.256, 7.269, 22.01], [3.673, 5.516, 23.118], [2.567, 2.011, 19.397], [1.211, 10.674, 19.866], [8.942, 3.737, 19.496], [6.505, 5.215, 17.757], [3.938, 0.49, 12.386], [2.378, 9.026, 14.05], [4.054, 4.147, 16.482], [7.768, 3.175, 13.278], [7.392, 9.884, 15.333], [9.934, 6.302, 15.058], [9.116, 4.383, 11.259], [3.143, 9.038, 12.191], [7.592, 8.046, 14.031], [7.266, 5.299, 14.826], [10.726, 1.548, 14.855], [9.324, 5.688, 18.114], [8.541, 1.096, 14.318], [2.26, 0.976, 15.497], [1.794, 5.073, 14.473], [3.63, 3.745, 19.549], [3.735, 10.848, 19.647], [7.105, 8.244, 11.596], [10.084, 7.169, 16.977], [5.452, 1.014, 11.174], [5.166, 7.21, 17.368], [8.21, 7.468, 16.236], [6.819, 0.488, 12.635]]}, "run_times": ["melt and quench of 2 cells with the learned potential PET-MAD, 64 runs (167 atoms): 2,121 to 5,614 s each on 4 vCPUs (AMD EPYC, Intel Xeon).", "r²SCAN relaxation, 128 runs (167 atoms): 525 to 2,650 s each on 16 vCPUs (AMD EPYC, Intel Xeon).", "HSE06 single point, 4 runs (167 atoms): 605 to 1,013 s each on 16 vCPUs (AMD EPYC)."]}